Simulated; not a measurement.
{"formula": "C21H12ClN3O", "space_group": "P-1", "property": "effective masses", "method": {"name": "r²SCAN+rVV10 without spin–orbit coupling or phonons, as the bare bands' conductivity masses, averaged over each edge's carriers at 300 K", "program": "The DFT code and BoltzTraP2 26.3.1"}, "notes": ["A carrier's mass is the harmonic mean over directions.", "The distance to the next band is the least at one k-point, among the states within 0.1 eV of the edge.", "A density-of-states mass gives the effective density of states at 300 K, and can lie under the conductivity mass where a band isn't parabolic.", "Values are capped at 50 mₑ. A heavier mass is only rough, and the interpolation's noise can make it far too light.", "Coordinates of k are in the reciprocal axes of the conventional cell.", "The remaining notes are on the crystal's structure and ground state.", "In a crystal of molecules, the gap in r²SCAN+rVV10 was typically 35 to 45% narrower than by G₀W₀ in our tests."], "caution": "Some of these results are doubtful; see the notes after them.", "values": {"electron_mass_mₑ": 24, "electron_masses_by_direction_mₑ": {"at 7° from a": 12, "at 21° from the normal to the ac plane": 43, "at 14° from [01−1]": "over 50"}, "electron_density_of_states_mass_mₑ": 11, "effective_density_of_conduction_states_at_300_K_per_cm3": 9.4e+20, "conduction_bottom_at": "near k = (0.53, −0.2, 0.31)", "distance_to_the_next_conduction_band_eV": 0.04, "hole_mass_mₑ": 19, "hole_masses_by_direction_mₑ": {"at 2° from a": 7.9, "at 16° from the normal to the ab plane": 40, "at 27° from [01−1]": "over 50"}, "hole_density_of_states_mass_mₑ": 9.4, "effective_density_of_valence_states_at_300_K_per_cm3": 7.3e+20, "valence_top_at": "zone-boundary point k = (0, 0.5, −0.5)", "distance_to_the_next_valence_band_eV": 0.12}, "structure": {"cell": {"a": 8.727, "b": 10.27, "c": 11.01, "alpha": 99.61, "beta": 97.18, "gamma": 117.79}, "sites": [["C", "2i", 0.0104, 0.2932, 0.4887], ["C", "2i", 0.0127, 0.3606, 0.2866], ["C", "2i", 0.0672, 0.7415, 0.4098], ["C", "2i", 0.0722, 0.676, 0.6126], ["C", "2i", 0.1564, 0.2386, 0.8756], ["C", "2i", 0.1717, 0.3786, 0.9249], ["C", "2i", 0.1746, 0.2972, 0.4851], ["C", "2i", 0.2295, 0.7463, 0.41], ["C", "2i", 0.2339, 0.6802, 0.6099], ["C", "2i", 0.2714, 0.2311, 0.8017], ["C", "2i", 0.2927, 0.6841, 0.058], ["C", "2i", 0.3018, 0.5115, 0.9015], ["C", "2i", 0.2958, 0.825, 0.111], ["C", "2i", 0.2956, 0.8653, 0.2392], ["C", "2i", 0.2966, 0.9231, 0.0363], ["C", "2i", 0.2946, 0.9975, 0.2913], ["C", "2i", 0.2955, 0.0552, 0.0872], ["C", "2i", 0.2931, 0.0915, 0.2145], ["C", "2i", 0.3115, 0.7141, 0.5088], ["C", "2i", 0.4021, 0.3611, 0.7773], ["C", "2i", 0.4155, 0.5004, 0.8265], ["H", "2i", 0.0014, 0.7633, 0.3322], ["H", "2i", 0.0539, 0.136, 0.8926], ["H", "2i", 0.0812, 0.3844, 0.9814], ["H", "2i", 0.2666, 0.6043, 0.1174], ["H", "2i", 0.2982, 0.658, 0.6882], ["H", "2i", 0.2975, 0.8921, 0.9376], ["H", "2i", 0.2961, 0.0279, 0.3908], ["H", "2i", 0.2904, 0.1937, 0.2554], ["H", "2i", 0.2978, 0.1305, 0.0287], ["H", "2i", 0.4359, 0.7158, 0.5054], ["H", "2i", 0.4901, 0.3531, 0.7193], ["H", "2i", 0.5174, 0.6028, 0.8088], ["O", "2i", 0.3128, 0.7743, 0.3134], ["N", "2i", 0.0889, 0.392, 0.2077], ["N", "2i", 0.3075, 0.3004, 0.479], ["N", "2i", 0.319, 0.6541, 0.9471], ["Cl", "2i", 0.2467, 0.0543, 0.7347]], "relaxed_in": "r²SCAN+rVV10", "starting_structure": "a measured one from the Crystallography Open Database"}, "ground_state": {"method": "r²SCAN+rVV10", "program": "dft", "energy_above_hull_meV_per_atom": 326, "magnetic_order": "none"}, "notes_on_the_results": {"notes": ["Electrons, whose edge lies at a point near k = (0.53, −0.2, 0.31): 11.6 mₑ at 7° from a, 43.2 at 21° from the normal to the ac plane and 63 at 14° from [01−1], with a harmonic mean of 23.9. Their density-of-states mass, with all bands and valleys, is 11.2 mₑ. At the edge's own wavevector, the next band lies 0.08 eV higher. Among the states within 0.1 eV of the edge, that vertical distance falls to about 0.04 eV.", "Holes, whose edge lies at the zone-boundary point k = (0, 0.5, −0.5): 7.91 mₑ at 2° from a, 39.5 at 16° from the normal to the ab plane and 200 at 27° from [01−1], with a harmonic mean of 19.1. Their density-of-states mass, with all bands and valleys, is 9.45 mₑ. At the edge's own wavevector, the next band lies 0.31 eV lower. Among the states within 0.1 eV of the edge, that vertical distance falls to about 0.12 eV.", "HSE06 puts the valence top at Γ, so the holes' masses may differ from these.", "The remaining notes are on the crystal's structure and ground state.", "Its volume ends 6% smaller than in the measured structure from which it began. The calculation leaves out thermal and zero-point expansion."], "on_the_method": {"known_error": "We have no test on crystals of molecules or on bands as narrow as its electrons' and holes', whose masses depend strongly on the functional, and whose real carriers often hop as small polarons."}}, "run_times": {"this_property": ["r²SCAN+rVV10 single point with band energies, 5 runs (76 atoms, 18 k-points): from 14 s (bands at 1 k-point) to 2.4 min (bands at 320 k-points) on 16 vCPUs (Intel Xeon), summing to 5.7 min.", "BoltzTraP2, band interpolation and Boltzmann transport (76 atoms, 7 bands, 239 irreducible k-points): 2 s on 4 vCPUs (Intel Xeon).", "Together these used 92 vCPU-minutes."]}}